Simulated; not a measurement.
{"material": "amorphous SiO₂/largely crystalline HfO₂ with an oxide layer of 50% Mg and 50% Sr, at 10.9×10¹⁴ cations/cm²", "family": "thinner and thicker dipole layers between amorphous silica and largely crystalline hafnia", "design": {"dopant": "Mg", "codopant": "Sr", "share": 50, "cations": 12}, "added_cations_1e14_per_cm2": {"Mg": 5.44, "Sr": 5.44}, "method": "Learned potentials made this structure. NEP89 quenched the two films, and PET-MAD relaxed them, and then, with every mass set to 25 u, melted the middle of the stack at 5000 K, held it at 3200 K for 4.5 ps, cooled it to 1400 K in 9 ps and then to 100 K, and relaxed it. r²SCAN at 500 eV (PAW, Γ point, dipole correction) then relaxed it for up to 12 steps, towards 0.12 eV/Å. Atoms tagged 0 stayed where the potentials put them, and those tagged 2 moved as one body. The undoped stacks' and crystalline oxides' values were calculated beforehand in the DFT code, with the same PAW files. A threshold shift is the vacuum step of a blank, which is the same stack with a layer of HfO₂, less this stack's. The blank's layer has as many cations as this one. What HSE06 adds to the blank is taken from a blank with eight. No cell was tested for whether bonds still join the silica to the hafnia.", "check_against_measurements": "At this dose the method failed its check. With La, Al and Y, mean shifts from the blank were 0.37 V off, where predicting no shift gives 0.29, though the three came out in the measured order. From the stack with no layer, which wasn't the check's zero, they were 0.20 V off. The measured values were interpolated or scaled from other doses, and the other elements and quantities are unchecked at this one. Measured with Mg alone, in other stacks: −0.2 V (Ritzenthaler et al., ICICDT 2015) and −0.5 V (Sato et al., VLSI Symposium 2008), both at unknown doses. Measured with Sr alone, in other stacks: the most negative of five caps of unknown dose (Kirsch et al., Applied Physics Letters, 2008), whose shifts were 0.25 to 0.6 V in size (Sivasubramani et al., VLSI Symposium 2007).", "limits": "There is no silicon channel, gate metal or fixed charge, and the layer was put at the interface by hand. The potentials have no explicit long-range electrostatics. PET-MAD's energies favour large dipoles more than r²SCAN's do, so it probably exaggerates differences between layers. The slab's free faces can set its gap. The melt's height is fixed by an assumed volume for each oxide, which the added thickness mostly repeats.", "note": "This is one small glass. Its step scatters from glass to glass by 0.6 to 1.2 V, depending on the layer, so only the mean of many is a prediction. A state's shares are as the DFT code divides it among the atoms, and another division would give other shares.", "zero_of_the_shifts": "The blank only adds HfO₂ to HfO₂, which should shift nothing, yet its vacuum step lies 0.41 ± 0.05 V from that of the stack with no layer, for an unknown cause. So the zero of these shifts is unsure by about that much, and those from the blank were mostly more negative than the measured ones.", "threshold_shift_of_all_cells_V": {"mean": -1.234, "standard_error": 0.091, "cells": 128, "mean_from_the_stack_with_no_layer": -0.824}, "r2SCAN": {"vacuum_step_hafnia_less_silica_eV": -1.467, "slab_gap_eV": 3.687, "highest_filled_state_shares": {"Si": 0.05, "O": 0.95, "Hf": 0.0, "Mg": 0.0, "Sr": 0.01}, "lowest_empty_state_shares": {"Si": 0.0, "O": 0.4, "Hf": 0.6, "Mg": 0.0, "Sr": 0.0}, "threshold_shift_V": -0.446, "largest_force_left_eV_per_angstrom": 1.037, "dopants": {"Mg": {"effective_coordination_number": 4.49, "oxygen_bond_angstrom": 2.05, "share_of_its_oxygens_on_Si": 0.54, "share_of_its_oxygens_on_Hf": 0.58}, "Sr": {"effective_coordination_number": 5.56, "oxygen_bond_angstrom": 2.55, "share_of_its_oxygens_on_Si": 0.75, "share_of_its_oxygens_on_Hf": 0.39}}, "Si_O_Si_bridges": 38, "oxygens_on_one_Si": 20, "O_O_bonds": 0}, "structure_from_the_learned_potentials": {"cell_angstrom": [10.5, 10.5, 30.0], "elements": "Si O Si O O O O O O Si O O O O Si Si O Si O Si O O O O Si O Si Si O O Si O O Si Si Si O O O Si O Si O O O Si Si Si Si O O O O O O O O O O O Si Si O O Si O O Si O O O O O O O Hf Hf O O Hf O O O Hf O O Hf O Hf O O Hf O Hf O O Hf Hf O O Hf O O Hf O O O O Hf Hf Hf O O O O O Hf O Hf O O O O O O O O Hf Hf O O O Hf Hf Hf O O O O O O Hf Hf O Mg Mg O O O O Sr Mg O O Mg O Sr O O Sr O Sr Mg O Mg O Sr Sr", "tags": "000101000011010100011110011110011111011001010010000110010001110111100011112121111121212121212111112212112121222211122122222112111221221212221222111111111111111111111111", "positions_angstrom": [[9.522, 5.212, 6.71], [1.116, 10.161, 7.921], [8.882, 2.516, 6.703], [2.566, 1.629, 12.627], [2.77, 6.05, 5.878], [7.842, 7.458, 13.256], [8.828, 3.955, 5.926], [6.67, 3.954, 9.276], [2.35, 8.626, 5.996], [1.227, 9.735, 6.331], [2.465, 3.735, 16.599], [7.08, 9.856, 13.578], [7.623, 1.512, 6.436], [4.454, 8.4, 10.232], [9.323, 7.994, 6.65], [3.469, 4.562, 9.417], [2.025, 3.406, 5.615], [4.542, 7.228, 9.161], [2.175, 1.933, 7.666], [0.88, 3.792, 16.343], [8.655, 1.094, 10.697], [0.487, 1.802, 9.645], [10.101, 2.463, 12.252], [5.944, 7.46, 8.342], [6.15, 8.318, 6.962], [8.125, 1.374, 16.952], [5.747, 3.8, 14.979], [10.022, 7.647, 9.796], [2.462, 0.357, 10.163], [8.635, 5.38, 8.078], [1.447, 2.0, 6.209], [9.004, 6.695, 10.532], [6.056, 2.277, 11.296], [7.036, 8.657, 12.489], [1.759, 6.244, 11.355], [9.824, 2.281, 10.682], [1.71, 0.561, 5.488], [4.211, 3.171, 9.789], [7.33, 9.314, 11.006], [3.375, 7.465, 6.446], [9.518, 6.581, 5.868], [6.871, 0.557, 17.579], [7.717, 8.217, 6.542], [4.55, 5.738, 9.727], [3.365, 7.484, 8.071], [2.111, 4.739, 6.592], [2.359, 0.239, 11.833], [8.258, 4.146, 9.053], [6.875, 0.624, 7.602], [3.033, 4.495, 7.887], [9.944, 7.774, 8.156], [6.042, 10.116, 16.547], [0.944, 5.73, 12.582], [5.924, 9.937, 7.055], [8.842, 2.826, 8.301], [9.785, 9.249, 10.176], [4.935, 7.755, 5.991], [0.576, 4.932, 7.09], [10.242, 9.147, 5.962], [1.105, 10.126, 12.669], [8.441, 10.11, 10.041], [5.798, 2.647, 9.775], [5.98, 1.523, 8.595], [1.071, 7.232, 10.249], [4.103, 8.256, 11.778], [9.102, 3.801, 10.436], [4.841, 4.953, 14.199], [1.67, 0.915, 8.818], [10.326, 1.927, 6.332], [8.086, 10.448, 8.448], [2.343, 4.874, 10.544], [3.624, 9.725, 12.273], [5.015, 0.9, 20.87], [5.357, 3.767, 16.563], [1.427, 4.832, 24.508], [0.329, 9.617, 19.728], [8.432, 6.277, 22.977], [9.113, 8.828, 20.279], [5.509, 8.559, 20.041], [2.52, 9.392, 17.206], [3.413, 0.572, 17.927], [1.577, 6.42, 20.826], [6.675, 2.441, 22.502], [10.316, 5.604, 20.288], [1.42, 2.388, 24.445], [0.006, 3.024, 17.551], [3.176, 3.684, 24.084], [10.396, 8.042, 15.076], [6.677, 3.691, 24.088], [0.961, 3.991, 20.276], [4.93, 10.082, 24.504], [3.26, 0.72, 19.944], [10.174, 7.684, 22.486], [3.746, 7.584, 19.829], [1.345, 0.82, 20.709], [7.287, 9.836, 18.606], [10.103, 7.148, 16.826], [6.519, 2.285, 20.286], [6.68, 10.411, 22.691], [8.433, 10.089, 24.502], [6.596, 5.425, 20.189], [3.18, 5.155, 22.692], [7.951, 0.868, 20.797], [7.258, 9.438, 20.594], [10.176, 10.41, 22.68], [6.539, 6.298, 18.45], [3.175, 2.434, 22.496], [9.763, 5.926, 18.47], [4.93, 1.026, 22.982], [10.18, 8.938, 24.07], [1.428, 1.022, 22.969], [10.169, 2.438, 22.49], [5.994, 1.67, 18.405], [4.068, 8.054, 17.866], [9.509, 0.392, 14.672], [8.428, 2.396, 24.454], [4.93, 6.273, 22.981], [2.965, 2.657, 19.353], [3.181, 8.936, 24.074], [6.69, 7.689, 22.495], [3.184, 7.682, 22.492], [3.182, 10.407, 22.684], [4.924, 4.834, 24.512], [2.975, 8.729, 15.414], [2.476, 9.244, 19.73], [1.429, 7.641, 24.44], [5.151, 3.806, 20.391], [3.081, 4.469, 20.385], [10.15, 1.148, 16.419], [8.44, 7.645, 24.452], [6.679, 5.162, 22.698], [10.499, 0.543, 18.476], [8.428, 1.03, 22.976], [1.429, 6.268, 22.973], [6.314, 8.074, 17.397], [4.923, 2.391, 24.458], [8.385, 6.07, 20.913], [4.935, 7.642, 24.45], [8.429, 4.839, 24.509], [10.179, 5.156, 22.688], [5.721, 7.308, 15.746], [6.685, 8.939, 24.08], [10.175, 3.685, 24.08], [1.431, 10.082, 24.495], [6.34, 6.355, 14.21], [3.927, 2.66, 17.508], [0.781, 8.416, 17.965], [7.677, 3.785, 19.652], [0.31, 5.305, 16.095], [5.556, 2.343, 14.271], [8.006, 4.094, 17.249], [0.633, 1.495, 13.544], [5.499, 7.97, 12.586], [3.078, 7.048, 11.986], [0.707, 2.32, 19.331], [8.264, 7.938, 16.635], [7.712, 1.674, 13.099], [4.774, 6.169, 20.929], [0.401, 2.696, 15.175], [4.044, 3.41, 12.414], [7.268, 4.456, 14.753], [4.804, 10.296, 14.521], [8.662, 8.993, 14.755], [1.314, 0.084, 16.042], [1.265, 9.213, 14.441], [3.277, 5.713, 18.914], [3.672, 5.961, 16.312], [9.219, 5.412, 12.491]]}, "structure_after_r2SCAN": {"cell_angstrom": [10.5, 10.5, 30.0], "elements": "Si O Si O O O O O O Si O O O O Si Si O Si O Si O O O O Si O Si Si O O Si O O Si Si Si O O O Si O Si O O O Si Si Si Si O O O O O O O O O O O Si Si O O Si O O Si O O O O O O O Hf Hf O O Hf O O O Hf O O Hf O Hf O O Hf O Hf O O Hf Hf O O Hf O O Hf O O O O Hf Hf Hf O O O O O Hf O Hf O O O O O O O O Hf Hf O O O Hf Hf Hf O O O O O O Hf Hf O Mg Mg O O O O Sr Mg O O Mg O Sr O O Sr O Sr Mg O Mg O Sr Sr", "tags": "000101000011010100011110011110011111011001010010000110010001110111100011112121111121212121212111112212112121222211122122222112111221221212221222111111111111111111111111", "positions_angstrom": [[9.522, 5.212, 6.71], [1.116, 10.161, 7.921], [8.882, 2.516, 6.703], [2.801, 1.631, 12.646], [2.77, 6.05, 5.878], [7.907, 7.778, 13.137], [8.828, 3.955, 5.926], [6.67, 3.954, 9.276], [2.35, 8.626, 5.996], [1.227, 9.735, 6.331], [2.549, 4.15, 16.198], [6.974, 10.147, 13.341], [7.623, 1.512, 6.436], [4.416, 8.444, 10.177], [9.323, 7.994, 6.65], [3.472, 4.571, 9.402], [2.025, 3.406, 5.615], [4.542, 7.228, 9.161], [2.175, 1.933, 7.666], [0.952, 4.178, 16.002], [8.686, 1.144, 10.688], [0.505, 1.806, 9.622], [10.212, 2.539, 12.189], [5.944, 7.46, 8.342], [6.15, 8.318, 6.962], [8.212, 1.91, 16.694], [5.811, 4.231, 14.785], [10.026, 7.685, 9.795], [2.56, 0.436, 10.109], [8.635, 5.38, 8.078], [1.447, 2.0, 6.209], [9.02, 6.73, 10.536], [6.022, 2.309, 11.301], [7.005, 8.876, 12.351], [1.766, 6.261, 11.323], [9.858, 2.327, 10.655], [1.71, 0.561, 5.488], [4.208, 3.185, 9.771], [7.285, 9.39, 10.838], [3.375, 7.465, 6.446], [9.518, 6.581, 5.868], [6.885, 1.127, 17.201], [7.717, 8.217, 6.542], [4.552, 5.745, 9.743], [3.365, 7.484, 8.071], [2.111, 4.739, 6.592], [2.429, 0.326, 11.752], [8.258, 4.146, 9.053], [6.875, 0.624, 7.602], [3.033, 4.495, 7.887], [9.944, 7.774, 8.156], [6.126, 10.713, 16.099], [0.993, 5.738, 12.564], [5.924, 9.937, 7.055], [8.842, 2.826, 8.301], [9.804, 9.289, 10.173], [4.935, 7.755, 5.991], [0.576, 4.932, 7.09], [10.242, 9.147, 5.962], [1.087, 10.306, 12.473], [8.473, 10.17, 10.012], [5.79, 2.65, 9.771], [5.98, 1.523, 8.595], [1.082, 7.276, 10.244], [4.102, 8.272, 11.726], [9.104, 3.829, 10.428], [4.894, 5.307, 13.938], [1.67, 0.915, 8.818], [10.326, 1.927, 6.332], [8.086, 10.448, 8.448], [2.327, 4.894, 10.503], [3.585, 9.713, 12.236], [5.207, 1.792, 20.503], [5.454, 4.356, 16.359], [1.612, 5.7, 24.061], [0.311, 10.169, 19.562], [8.618, 7.144, 22.531], [8.961, 9.615, 20.02], [4.922, 9.877, 19.886], [2.458, 9.798, 16.942], [3.49, 0.958, 17.556], [1.569, 7.277, 20.367], [6.86, 3.309, 22.055], [10.514, 6.101, 19.911], [1.606, 3.256, 23.999], [0.191, 3.42, 17.289], [3.361, 4.552, 23.638], [10.394, 8.295, 14.699], [6.862, 4.559, 23.642], [1.218, 4.519, 19.97], [5.115, 10.95, 24.058], [3.587, 0.912, 19.584], [10.359, 8.552, 22.04], [3.647, 8.097, 19.568], [1.605, 1.367, 20.337], [7.135, 10.4, 18.268], [10.105, 7.593, 16.507], [6.678, 3.032, 19.795], [6.865, 11.279, 22.245], [8.618, 10.956, 24.056], [6.836, 6.16, 19.827], [3.365, 6.023, 22.246], [8.057, 1.634, 20.335], [7.104, 10.258, 20.267], [10.362, 11.278, 22.234], [6.67, 7.216, 18.237], [3.36, 3.302, 22.05], [9.875, 6.329, 18.111], [5.116, 1.893, 22.536], [10.365, 9.805, 23.624], [1.613, 1.89, 22.523], [10.354, 3.306, 22.044], [6.015, 2.269, 17.99], [4.134, 8.561, 17.637], [9.477, 0.699, 14.52], [8.614, 3.264, 24.007], [5.116, 7.141, 22.534], [3.236, 3.062, 18.996], [3.367, 9.804, 23.628], [6.876, 8.557, 22.049], [3.369, 8.55, 22.045], [3.367, 11.275, 22.237], [5.109, 5.702, 24.066], [2.914, 8.877, 15.267], [2.364, 9.705, 19.288], [1.615, 8.508, 23.993], [5.389, 4.598, 20.118], [3.313, 4.717, 20.065], [10.216, 1.528, 16.189], [8.625, 8.513, 24.006], [6.864, 6.029, 22.252], [10.628, 0.959, 18.164], [8.613, 1.897, 22.529], [1.614, 7.136, 22.527], [6.317, 8.679, 16.944], [5.108, 3.259, 24.012], [8.635, 6.776, 20.503], [5.12, 8.509, 24.004], [8.614, 5.707, 24.063], [10.364, 6.023, 22.242], [5.72, 7.725, 15.422], [6.87, 9.806, 23.634], [10.361, 4.553, 23.634], [1.616, 10.95, 24.048], [6.332, 6.707, 13.928], [4.067, 3.071, 17.144], [0.682, 8.869, 17.637], [7.838, 4.511, 19.157], [0.235, 5.627, 15.75], [5.56, 2.728, 14.207], [8.334, 4.561, 16.83], [0.726, 1.593, 13.49], [5.542, 8.036, 12.454], [3.106, 7.047, 11.946], [1.078, 2.806, 18.981], [8.299, 8.446, 16.303], [7.764, 1.948, 13.053], [5.186, 7.184, 20.526], [0.416, 3.036, 14.909], [4.002, 3.646, 12.364], [7.346, 4.814, 14.458], [4.688, 10.855, 14.213], [8.694, 9.325, 14.461], [1.388, 0.467, 15.604], [1.356, 9.339, 14.166], [3.4, 6.156, 18.751], [3.721, 6.419, 16.098], [9.248, 5.59, 12.583]]}, "run_times": ["melt and quench of 2 cells with the learned potential PET-MAD, 64 runs (168 atoms): 3,238 to 5,884 s each on 4 vCPUs (AMD EPYC, Intel Xeon).", "r²SCAN relaxation, 128 runs (168 atoms): 125 to 979 s each on 16 vCPUs (AMD EPYC, Intel Xeon).", "HSE06 single point, 4 runs (168 atoms): 448 to 914 s each on 16 vCPUs (AMD EPYC, Intel Xeon)."]}